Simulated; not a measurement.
{"formula": "Ag2NbVS4", "space_group": "P-6m2", "property": "electric field gradients and quadrupole couplings", "method": {"name": "r²SCAN", "program": "dft", "known_error": "In our tests on 74 crystals, none a known magnet or with a U, 83 quadrupole couplings lay typically 10% from the measured ones, but small ones can be far off, and in four salts with nearly degenerate d orbitals Fe's Mössbauer splittings were mostly 1.6 to 3 times too large."}, "notes": ["The gradients are for atoms at rest. Vzz is the tensor's principal value of largest size. A coupling is the size of eQVzz/h, for the isotope's tabulated quadrupole moment Q (Stone, IAEA, INDC(NDS)-0833, 2021). A site's number counts its element's sites in the structure's order.", "The gradients are those of the magnetic state, whose order, uneven filling of the orbitals or slight distortion can give a site a gradient or an asymmetry that the structure's symmetry forbids. Where it makes a site's atoms differ, the largest is given. An NQR line leaves out the hyperfine field of that order, which would split it.", "The remaining notes are on the crystal's structure and ground state.", "r²SCAN can give a metal moments that are too large, or that the real one lacks, and can choose the wrong order."], "caution": "Some of these results are doubtful; see the notes after them.", "values": {"sites": {"Ag": {"Vzz_1e21_V_per_m2": -18.8, "asymmetry": 0.0}, "Nb": {"Vzz_1e21_V_per_m2": -4.76, "asymmetry": 0.09, "Vzz_axis": "along c", "isotope": "93Nb", "quadrupole_coupling_size_MHz": 36.8, "highest_NQR_line_MHz": 6.13}, "V": {"Vzz_1e21_V_per_m2": 3.72, "asymmetry": 1.0, "isotope": "51V", "quadrupole_coupling_size_MHz": 4.68, "highest_NQR_line_MHz": 0.896}, "S1": {"Vzz_1e21_V_per_m2": 3.95, "asymmetry": 0.03, "isotope": "33S", "quadrupole_coupling_size_MHz": 6.63, "highest_NQR_line_MHz": 3.32}, "S2": {"Vzz_1e21_V_per_m2": 3.27, "asymmetry": 0.22, "isotope": "33S", "quadrupole_coupling_size_MHz": 5.49, "highest_NQR_line_MHz": 2.77}}}, "structure": {"cell": {"a": 3.314, "c": 15.515}, "sites": [["Ag", "2g", 0, 0, 0.2546], ["Nb", "1c", "1/3", "2/3", 0], ["V", "1f", "2/3", "1/3", 0.5], ["S", "2g", 0, 0, 0.1004], ["S", "2g", 0, 0, 0.4083]], "relaxed_in": "r²SCAN", "starting_structure": "a calculated one from the Open Quantum Materials Database"}, "ground_state": {"method": "r²SCAN", "program": "dft", "energy_above_hull_meV_per_atom": 16, "magnetic_order": "antiferromagnetic"}, "notes_on_the_results": {"notes": ["By Löwdin's projections, Nb's d orbitals hold 4.23 electrons, and dxy + dx²−y² − (dxz + dyz)/2 − dz² is 0.00, with z along the axis of Vzz. These counts move charge from anions to cations, so they compare only between sites with like neighbours, and to about 0.03 electron. A positive imbalance makes Vzz more positive, but uneven p orbitals, which aren't counted, often outweigh it.", "At Ag, V, S1 and S2, a coarser mesh of k-points may change the gradient by up to a quarter, or by 0.04 × 10²¹ V/m² where it is small.", "Where the asymmetry is near 1, Vzz's sign and axis say little.", "The remaining notes are on the crystal's structure and ground state.", "In its magnetic order, a distortion strains the crystal by up to 0.3% and shifts atoms by up to 0.05 Å, which is averaged out in the structure that is given.", "The ground state's bands, in r²SCAN, touch or overlap only slightly, and that functional can close a real gap."]}, "run_times": {"this_property": ["r²SCAN single point with electric field gradients, 2 runs (16 atoms, spin-polarised): 76 s (336 k-points) and 2.3 min (624 k-points) on 16 vCPUs (AMD EPYC).", "r²SCAN single point (16 atoms, 512 k-points, spin-polarised): 2.5 min on 16 vCPUs (AMD EPYC).", "Together these used 98 vCPU-minutes."]}}